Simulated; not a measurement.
{"formula": "C3H8ON2", "space_group": "Fdd2", "property": "large polarons", "method": {"name": "r²SCAN+rVV10, by Fröhlich's model and Feynman's solution of it, from the band masses, the Born charges and the vibrations at Γ, with the response to a field in r²SCAN", "program": "dft", "known_error": "In our tests on six simple semiconductors and halides, the electrons' coupling lay within 20% of the value that follows from measurements in five (listed by Devreese, arXiv:cond-mat/0004497) and was half of it in CuCl (whose measured phonon we took from memory), and holes, edges of d or f bands and compounds of Pb, Bi or Po weren't tested."}, "notes": ["Masses are in electron masses, at the polar phonons' energy from each band edge, and α is the Fröhlich coupling. The model leaves out short-range forces, which can trap a carrier whatever its α.", "Here k is in the reciprocal vectors of the cell that is given.", "The remaining notes are on the crystal's structure and ground state.", "In a crystal of molecules, the gap in r²SCAN+rVV10 was typically 35 to 45% narrower than by G₀W₀ in our tests."], "caution": "Some of these results are doubtful; see the notes after them.", "values": {"electron_frohlich_coupling": 1.84, "electron_polaron_binding_meV": 100, "electron_polaron_mass_m_e": 1.3, "hole_frohlich_coupling": 3.51, "hole_polaron_binding_meV": 193, "hole_polaron_mass_m_e": 7.5, "mean_longitudinal_polar_phonon_meV": 53}, "structure": {"cell": {"a": 11.108, "b": 18.712, "c": 4.535}, "sites": [["C", "8a", 0, 0, 0], ["C", "16b", 0.0701, 0.1755, 0.2701], ["H", "16b", -0.0005, 0.1639, 0.4302], ["H", "16b", 0.0288, 0.2025, 0.0825], ["H", "16b", 0.0807, 0.4698, 0.8811], ["H", "16b", 0.1083, 0.1248, 0.1943], ["O", "8a", 0, 0, 0.7248], ["N", "16b", 0.0911, 0.4709, 0.6584]], "relaxed_in": "r²SCAN+rVV10", "starting_structure": "a measured one from the Crystallography Open Database"}, "ground_state": {"method": "r²SCAN+rVV10", "program": "dft", "energy_above_hull_meV_per_atom": 96, "magnetic_order": "none"}, "notes_on_the_results": {"notes": ["ε∞ is 2.35 and ε₀ is 3.12, and 1/ε∞ − 1/ε₀, as a mean over directions, is 0.105. The longitudinal polar modes that screen most lie between 15 and 207 meV. One mean stands for them only roughly.", "Electrons, at Γ: the conductivity mass is 0.94, and α uses ⟨√m⟩² = 0.93. Summed over the polar modes, α is 1.84, and with a mean phonon of 53 meV the length √(ħ/2mω) is 8.8 Å. The polaron is bound by 100 meV, and its mass is 1.3.", "Holes, at a point near k = (0, 0.75, 0): the conductivity mass is 2.6, and α uses ⟨√m⟩² = 3.4, over 2 bands. Summed over the polar modes, α is 3.51, and with a mean phonon of 52 meV the length √(ħ/2mω) is 4.7 Å. The polaron is bound by 193 meV, and its mass is 7.5. With the band's anisotropy, the coupling adds to the polaron's mass, to first order, as α = 4.82 would in a round band. The bands' mixing, which is left out, would make the polaron heavier. By direction and band, the masses run from about 1.1 to 16 or more, so one mass stands for them only roughly. So heavy a carrier, with so short a length, may really be a small polaron, which this model doesn't describe. At Γ the valence bands are within 0.03 eV of this edge, which a parabola with that conductivity mass wouldn't be, so the holes' values are rough.", "Each band within 0.12 eV of an edge is calculated out to 0.4 Å⁻¹ from it, and interpolated smoothly between the calculated directions. The conductivity mass is from the carriers' mean squared speed in those bands, by Boltzmann's weights. Their kT is set to two fifths of the phonons' energy, so that a parabolic band's current would be carried at that energy.", "For the coupling and the range of masses, a band is taken as a parabola in each direction, which understates α and the polaron's mass where it flattens further out. Where it doesn't reach the phonons' energy, the parabola is fitted where it comes nearest to that, and is rough. In the coupling, a split-off band counts by its Boltzmann factor at 300 K, or is left out if it's over 0.04 eV away and flat in some direction. A polaron's mass is the conductivity mass times the factor that Feynman's whole solution gives for the ellipsoid that best fits its band.", "The lowest vibration at Γ, at 31 cm⁻¹, is too near zero to tell whether the crystal would distort.", "The stiffness against its softest strain is too small, or too uncertain, to tell whether the structure is mechanically stable.", "The remaining notes are on the crystal's structure and ground state.", "Its volume ends 8% smaller than in the measured structure from which it began. The calculation leaves out thermal and zero-point expansion.", "Another structure of this formula, one from the Materials Project in space group P2_1/c, made of separate C₃H₈ON₂ molecules whose atoms are bonded differently, lies 8 meV per atom below the crystal."]}, "run_times": {"this_property": ["r²SCAN+rVV10 finite-difference Γ-point phonons with their ground state (28 atoms, 48 k-points): 8.6 min on 16 vCPUs (AMD EPYC).", "r²SCAN DFPT permittivity and Born charges with their ground state (28 atoms, 48 k-points): 30 s on 16 vCPUs (AMD EPYC).", "r²SCAN+rVV10 single point with band energies, 2 runs (28 atoms, 48 k-points): 14 s (bands at 98 k-points) and 21 s (bands at 56 k-points) on 16 vCPUs (AMD EPYC).", "Together these used 2.6 vCPU-hours."]}}